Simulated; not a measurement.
{"material": "Hf0.5Zr0.5O2 with Gd on 3.12% of the cation sites, Sc on 3.12% of the cation sites and compensating vacancies on 1.56% of the O sites, stress-free", "series": ["Hf0.5Zr0.5O2 with 1 X on cation sites, 1 Sc on cation sites and 1 anion vacancy, in a cell of 32 formula units, stress-free: the element X changes", "Fluorite oxides with 1 Gd on cation sites, 1 Sc on cation sites and 1 anion vacancy, in a cell of 32 formula units, stress-free: the host changes", "Hf0.5Zr0.5O2 with n Gd on cation sites, n Sc on cation sites and n anion vacancies, in a cell of 32 formula units, stress-free: the number n changes"], "method": "Plane-wave PAW DFT in our DFT code, with static nuclei, in a neutral periodic cell of 32 formula units, Hf15Zr15GdScO63. Structures were searched with the learned potential PET-MAD, which also proposed the steps, and relaxed on r²SCAN+rVV10's forces at the k-point (¼, ¼, ¼). Values in r²SCAN, PBEsol and LDA are each relaxed again in that functional, on its own lattice, and HSE06's are single points on the r²SCAN+rVV10 structures. Energies, gaps and charges are taken on four k-points that include Γ, after a search for lower electronic states, which also tries spin in the main method, and in the others if the gap is narrow. A gap is between the last filled and the first empty level there, a defect's included. The smooth cutoff is centred at 570 eV, or 510 eV in HSE06. The cell's edges are free and its angles held. The polar phase's long axis is a, its polar and spacer layers alternate along b, and its polar axis is c. Space groups are those of the pure oxides. The starting state was tested for a plateau by relaxing its atoms further, towards 0.001 eV/Å, and then its cell if they moved, and any fall of over 0.5 meV per formula unit was kept. The reversed states and any minimum on a route weren't tested so. The cations are in one fixed quasi-random arrangement. The 4f shell of Gd is held in the core. Coordinations are Hoppe's effective ones, with their weighted bond lengths. The dopants' and vacancies' sites aren't searched again in the reversed state, so it can differ in energy. Uniform reversal is a climbing elastic band on which the rows of anions along c are held in step, as is the ions' net shift along a and b. The atoms are otherwise free. A barrier is its top over the starting state. That top wasn't tested for a second unstable direction, so a lower way may lie beside it. The polarisation is half the charge that a reversal moves along c, by Berry phases. Those phases, and the images' and the reversed state's energies, are at (¼, ¼, ¼). The steepest slope is the field along c at which the band's own path would run downhill throughout. Nothing is relaxed in a field, so it only estimates the intrinsic coercive field. Real films switch by nuclei and moving walls, at lower fields. The free path holds no atoms, and its barrier depends on the cell's size. It was searched with PET-MAD, on which its way between the saddles rests. The other methods have only the saddle that is highest in the main one.", "known_errors": ["The checks against measurements give mean differences, for r²SCAN+rVV10 unless another method is named. Our marks were set beforehand. A value's is in brackets, and changes between compositions or stresses have to be within 50% of their size, with 80% going the right way.", "The polarisation by the tetragonal route, against spontaneous ones inferred from Y-doped HfO2 films: 12% off on 3 values (mark 20%). This met our marks.", "That polarisation, against √3 times the remanent one of (111) HfO2 films with Ce, Y or Zr: 2.1 times as large on 5 values (mark 20%); the changes are 46% off; 2 of 2 go the right way. This missed our marks. A remanent value counts only the part of a film that is polar and switches.", "The steepest slope of a uniform reversal's energy against its polarisation, on the route where it's least, against the coercive fields along c of (111) HfO2 films with Ce, Y or Zr: 7.7 times as large on 5 values (mark 50%). This missed our marks. Films switch by nuclei and moving walls.", "Barriers have no measured values. Other dopants weren't checked, nor the effects of vacancies or strain.", "VASP's r²SCAN+rVV10 differs by 4% on 22 barriers (of 74 meV per formula unit on average).", "In undoped crystals, on 24 barriers (of 106 meV per formula unit on average), the differences from the RPA are 5% for r²SCAN+rVV10, 7% for r²SCAN, 5% for PBEsol, 9% for LDA and 12% for HSE06.", "The free path is searched twice, the second time harder, and the lower sound one is kept. ", "Our DFT code warns that the Berry phases' mesh is coarse, but 2×2×4 k-points changed 15 polarisations by 0.3% at most.", "Another quasi-random arrangement of the dopants changed 48 uniform barriers by 11% on average, and 37 meV per formula unit at most."], "doubts": ["Some of these results are doubtful; see the notes after them."], "starting_state": {"r²SCAN+rVV10": {"a_b_c_A": [5.252, 5.047, 5.083], "volume_per_cation_site_A3": 33.68, "by_element": {"Gd": {"coordination": 6.2, "bond_A": 2.291, "bader_charge_e": 2.18}, "Hf": {"coordination": 6.7, "bond_A": 2.129, "bader_charge_e": 2.73}, "Zr": {"coordination": 6.6, "bond_A": 2.143, "bader_charge_e": 2.69}, "Sc": {"coordination": 6.7, "bond_A": 2.168, "bader_charge_e": 2.14}, "O": {"coordination": 3.4, "bond_A": 2.138, "bader_charge_e": -1.36}}, "mean_anion_shifts_from_fluorite_A": {"tetragonal_along_a": 0.34, "polar_along_c": 0.27, "antipolar_along_c": 0.268}}, "gap_eV": {"r²SCAN+rVV10": 3.74, "HSE06": 4.83}}, "uniform_reversal": {"by the tetragonal structure": {"motion": "The threefold oxygens go back through their fluorite sites, and the same layers end polar.", "barrier_meV_per_formula_unit": {"r²SCAN+rVV10": 42.7, "r²SCAN": 41.6, "PBEsol": 40.2, "LDA": 36.9, "HSE06": 40.4}, "polarisation_uC_per_cm2": {"r²SCAN+rVV10": 48.5, "r²SCAN": 46.8, "PBEsol": 49.1, "LDA": 50.8}, "steepest_slope_as_a_field_there_and_back_MV_per_cm": {"r²SCAN+rVV10": [9.7, 8.6], "r²SCAN": [11.2, 8.7], "PBEsol": [9.2, 8.3], "LDA": [8.5, 7.9]}, "reversed_state's_energy_meV_per_formula_unit": {"r²SCAN+rVV10": 13.2, "r²SCAN": 12.4, "PBEsol": 11.7, "LDA": 12.4}, "r²SCAN+rVV10": {"tetragonal_minimum": "yes", "anions'_mean_travel_against_the_cations_A": 0.527, "effective_charge_of_an_anion_over_that_travel_e": -1.96, "images": {"charge_switched_uC_per_cm2": [0.0, 6.0, 12.4, 20.4, 30.9, 36.7, 45.8, 57.4, 69.0, 76.5, 84.1, 90.7, 97.0], "energy_meV_per_formula_unit": [0.0, 5.2, 17.7, 31.0, 36.5, 35.2, 32.5, 37.5, 42.6, 40.3, 30.4, 13.2], "largest_force_left_eV_per_A": 0.08}}, "top": {"r²SCAN+rVV10": {"a_b_c_A": [5.214, 5.08, 5.087], "volume_per_cation_site_A3": 33.68, "by_element": {"Gd": {"coordination": 6.6, "bond_A": 2.292, "bader_charge_e": 2.2}, "Hf": {"coordination": 6.3, "bond_A": 2.121, "bader_charge_e": 2.73}, "Zr": {"coordination": 6.5, "bond_A": 2.146, "bader_charge_e": 2.69}, "Sc": {"coordination": 6.4, "bond_A": 2.147, "bader_charge_e": 2.14}, "O": {"coordination": 3.3, "bond_A": 2.138, "bader_charge_e": -1.36}}, "mean_anion_shifts_from_fluorite_A": {"tetragonal_along_a": 0.282, "polar_along_c": -0.099, "antipolar_along_c": -0.084}}, "gap_eV": {"r²SCAN+rVV10": 4.25, "HSE06": 5.36}}}, "with the layers changing roles": {"motion": "The spacer layers turn polar as the polar ones turn into spacers. Halfway is the Pbcn structure, or the tetragonal one where the antipolar shift vanishes.", "barrier_meV_per_formula_unit": {"r²SCAN+rVV10": 98.4, "r²SCAN": 70.0, "PBEsol": 96.6, "HSE06": 59.3}, "HSE06_along_the_band": {"about": "The r²SCAN+rVV10 top is image 6, where the start is 0. HSE06 was run on each inner image whose r²SCAN+rVV10 energy over the start is positive and exceeds 80% of HSE06's at that top, and its highest counts as its top. Its own path wasn't relaxed.", "energy_by_image_meV_per_formula_unit": {"2": 32.1, "3": 51.8, "4": 56.7, "5": 53.3, "6": 48.7, "7": 55.9, "8": 59.3, "9": 53.8, "10": 36.3}}, "another_way": "In r²SCAN+rVV10 this band keeps an antipolar shift halfway, as the Pbcn structure does. A second band to the same state, begun by the tetragonal structure, has a barrier of 48.9 meV per formula unit. So this route's other values aren't for the lowest way to that state.", "polarisation_uC_per_cm2": {"r²SCAN+rVV10": 48.7, "r²SCAN": 46.8, "PBEsol": 49.2, "LDA": 51.1}, "steepest_slope_as_a_field_there_and_back_MV_per_cm": {"r²SCAN+rVV10": [16.2, 13.4], "r²SCAN": [13.9, 11.6], "PBEsol": [15.8, 13.0]}, "reversed_state's_energy_meV_per_formula_unit": {"r²SCAN+rVV10": 11.1, "r²SCAN": 10.1, "PBEsol": 11.6, "LDA": 13.2}, "no_field": "In LDA the band takes another way, or is too irregular for one.", "antipolar_shift_near_halfway_A": {"r²SCAN+rVV10": 0.33, "r²SCAN": 0.37, "PBEsol": 0.32, "LDA": 0.01}, "r²SCAN+rVV10": {"anions'_mean_travel_against_the_cations_A": 0.531, "effective_charge_of_an_anion_over_that_travel_e": -1.96, "images": {"charge_switched_uC_per_cm2": [0.0, 10.1, 21.5, 31.2, 39.1, 45.1, 49.3, 51.3, 58.0, 66.6, 77.0, 88.1, 97.5], "energy_meV_per_formula_unit": [0.0, 12.8, 47.7, 78.0, 92.9, 97.6, 98.6, 97.5, 92.6, 77.6, 50.8, 22.5, 11.1], "largest_force_left_eV_per_A": 0.07}}, "top": {"r²SCAN+rVV10": {"a_b_c_A": [5.565, 5.017, 5.168], "volume_per_cation_site_A3": 36.07, "by_element": {"Gd": {"coordination": 5.5, "bond_A": 2.28, "bader_charge_e": 2.2}, "Hf": {"coordination": 5.7, "bond_A": 2.077, "bader_charge_e": 2.73}, "Zr": {"coordination": 5.7, "bond_A": 2.095, "bader_charge_e": 2.69}, "Sc": {"coordination": 5.8, "bond_A": 2.109, "bader_charge_e": 2.15}, "O": {"coordination": 2.9, "bond_A": 2.091, "bader_charge_e": -1.36}}, "mean_anion_shifts_from_fluorite_A": {"tetragonal_along_a": 0.496, "polar_along_c": 0.003, "antipolar_along_c": 0.325}}, "gap_eV": {"r²SCAN+rVV10": 3.88, "HSE06": 4.99}}}, "across the cation planes": {"motion": "The threefold oxygens go on through a plane of cations, by the Pbcm structure. That moves charge the opposite way to the other two routes.", "barrier_meV_per_formula_unit": {"r²SCAN+rVV10": 147.1, "r²SCAN": 158.4, "PBEsol": 148.9, "LDA": 147.4, "HSE06": 175.9}, "polarisation_uC_per_cm2": {"r²SCAN+rVV10": 66.9, "r²SCAN": 68.2, "PBEsol": 66.8, "LDA": 66.9}, "steepest_slope_as_a_field_there_and_back_MV_per_cm": {"r²SCAN+rVV10": [16.1, 16.8], "r²SCAN": [17.1, 17.6], "PBEsol": [16.5, 17.1], "LDA": [16.5, 17.7]}, "reversed_state's_energy_meV_per_formula_unit": {"r²SCAN+rVV10": -1.0, "r²SCAN": -1.1, "PBEsol": -1.1, "LDA": -0.9}, "r²SCAN+rVV10": {"anions'_mean_travel_against_the_cations_A": 0.706, "effective_charge_of_an_anion_over_that_travel_e": -2.02, "images": {"charge_switched_uC_per_cm2": [0.0, 7.9, 18.6, 32.5, 48.7, 66.7, 85.4, 102.0, 115.2, 125.8, 133.8], "energy_meV_per_formula_unit": [0.0, 8.2, 37.2, 84.0, 128.4, 146.9, 127.7, 85.6, 41.8, 8.2, -1.0], "largest_force_left_eV_per_A": 0.04}}, "top": {"r²SCAN+rVV10": {"a_b_c_A": [5.287, 4.997, 4.988], "volume_per_cation_site_A3": 32.94, "by_element": {"Gd": {"coordination": 6.0, "bond_A": 2.303, "bader_charge_e": 2.18}, "Hf": {"coordination": 6.1, "bond_A": 2.113, "bader_charge_e": 2.71}, "Zr": {"coordination": 6.1, "bond_A": 2.122, "bader_charge_e": 2.67}, "Sc": {"coordination": 5.8, "bond_A": 2.127, "bader_charge_e": 2.12}, "O": {"coordination": 3.1, "bond_A": 2.108, "bader_charge_e": -1.35}}, "mean_anion_shifts_from_fluorite_A": {"tetragonal_along_a": 0.354, "polar_along_c": 0.61, "antipolar_along_c": 0.61}}, "gap_eV": {"r²SCAN+rVV10": 3.7, "HSE06": 4.7}}}}, "easiest_uniform_route": {"r²SCAN+rVV10": "by the tetragonal structure", "r²SCAN": "by the tetragonal structure", "PBEsol": "by the tetragonal structure", "HSE06": "by the tetragonal structure", "note": "r²SCAN+rVV10 counts the second band with the layers changing roles. The other methods have only the first bands."}, "lowest_free_path_found": {"search": "PET-MAD relaxed 14 paths, towards 3 reversed states. The one that was kept, by its r²SCAN+rVV10 top, began as the route by the tetragonal structure, taken as a moving front. It has 2 high summits in PET-MAD, of which r²SCAN+rVV10 refined 1. No path began from the second, lower band with the layers changing roles, which might have led to a lower one.", "barrier_meV_per_formula_unit": {"r²SCAN+rVV10": 38.0, "r²SCAN": 38.2, "PBEsol": 35.5, "LDA": 31.2, "HSE06": 36.0}, "r²SCAN+rVV10": {"barrier_eV_per_cell": 1.22, "barrier_over_the_lowest_uniform_one": 0.89, "rows_of_oxygen_at_the_top": {"under a fifth of the way": 0, "on their way": 7, "over four fifths of the way": 1}}, "top": {"r²SCAN+rVV10": {"a_b_c_A": [5.208, 5.077, 5.09], "volume_per_cation_site_A3": 33.65, "by_element": {"Gd": {"coordination": 6.8, "bond_A": 2.303, "bader_charge_e": 2.2}, "Hf": {"coordination": 6.4, "bond_A": 2.124, "bader_charge_e": 2.73}, "Zr": {"coordination": 6.5, "bond_A": 2.145, "bader_charge_e": 2.69}, "Sc": {"coordination": 6.5, "bond_A": 2.15, "bader_charge_e": 2.14}, "O": {"coordination": 3.3, "bond_A": 2.139, "bader_charge_e": -1.36}}, "mean_anion_shifts_from_fluorite_A": {"tetragonal_along_a": 0.279, "polar_along_c": -0.093, "antipolar_along_c": -0.075}}, "gap_eV": {"r²SCAN+rVV10": 4.27, "HSE06": 5.39}}}, "changes": {"from": "Hf0.5Zr0.5O2, stress-free", "the barrier to uniform reversal by the tetragonal structure, in meV per formula unit": {"r²SCAN+rVV10": -19.5, "r²SCAN": -19.5, "PBEsol": -19.0, "LDA": -20.0, "HSE06": -19.0, "methods_agree_on_the_sign": "yes"}, "the barrier to uniform reversal with the layers changing roles, in meV per formula unit": {"r²SCAN+rVV10": 0.1, "r²SCAN": -0.1, "PBEsol": -0.7, "HSE06": 5.0, "methods_agree_on_the_sign": "too close to tell among these, but there is no value in LDA"}, "the barrier to uniform reversal across the cation planes, in meV per formula unit": {"r²SCAN+rVV10": -1.1, "r²SCAN": -3.4, "PBEsol": -3.5, "LDA": -0.9, "HSE06": -5.6, "methods_agree_on_the_sign": "too close to tell"}, "the barrier on the lowest free path found, in meV per formula unit": {"methods_agree_on_the_sign": "yes", "note": "The two paths lead to different reversed states, by different routes, which the methods can rank differently."}, "the polarisation that reverses by the tetragonal structure, in μC/cm²": {"r²SCAN+rVV10": -5.3, "r²SCAN": -5.2, "PBEsol": -5.4, "LDA": -5.9, "methods_agree_on_the_sign": "yes"}, "the polarisation that reverses across the cation planes, in μC/cm²": {"r²SCAN+rVV10": -0.4, "r²SCAN": -0.3, "PBEsol": -0.2, "LDA": 0.2, "methods_agree_on_the_sign": "too close to tell"}}, "r²SCAN+rVV10_structure_at_the_top_by_the_tetragonal_structure": {"cell_A": [[10.427, 0.0, 0.0], [0.0, 10.159, 0.0], [0.0, 0.0, 10.174]], "fractional_positions": {"Gd": "0.0001 0.0062 0.0252", "Hf": "0.9984 0.0041 0.5271; 0.0067 0.2520 0.7714; 0.9970 0.4911 0.5120; 0.0085 0.7428 0.2811; 0.2429 0.2531 0.5205; 0.2503 0.7501 0.5232; 0.5014 0.2469 0.2756; 0.5096 0.2565 0.7742; 0.4864 0.5094 0.0336; 0.4904 0.5004 0.5191; 0.5072 0.7431 0.2838; 0.7412 0.0139 0.7621; 0.7405 0.2424 0.0261; 0.7489 0.2513 0.5158; 0.7356 0.7418 0.0326", "Zr": "0.0077 0.2444 0.2714; 0.9901 0.5095 0.0278; 0.0185 0.7329 0.7583; 0.2536 0.0004 0.2724; 0.2581 0.0093 0.7762; 0.2429 0.2536 0.0232; 0.2656 0.5073 0.7789; 0.2358 0.7447 0.0307; 0.4909 0.0057 0.0264; 0.4899 0.0084 0.5246; 0.5157 0.7500 0.7758; 0.7514 0.0006 0.2709; 0.7517 0.5008 0.2751; 0.7580 0.5023 0.7714; 0.7575 0.7526 0.5265", "Sc": "0.2560 0.5072 0.2776", "O": "0.1455 0.1223 0.1484; 0.1014 0.1149 0.3941; 0.1486 0.1147 0.6379; 0.1115 0.1283 0.8852; 0.0784 0.3560 0.1191; 0.1493 0.3676 0.3813; 0.0901 0.3583 0.6252; 0.1672 0.3646 0.8716; 0.1366 0.6117 0.1477; 0.1063 0.6203 0.4025; 0.1553 0.6204 0.6486; 0.1116 0.6159 0.8965; 0.0967 0.8557 0.1455; 0.1619 0.8626 0.3834; 0.0976 0.8602 0.6250; 0.1413 0.8687 0.8818; 0.3930 0.1389 0.1482; 0.3509 0.1321 0.3982; 0.3968 0.1391 0.6491; 0.3566 0.1384 0.8982; 0.3337 0.3993 0.1233; 0.4026 0.3835 0.3808; 0.3408 0.3911 0.6266; 0.4187 0.3970 0.8783; 0.3895 0.6455 0.1482; 0.3599 0.6341 0.3985; 0.4080 0.6363 0.6463; 0.3593 0.6413 0.8984; 0.3335 0.8997 0.1165; 0.4103 0.8894 0.3769; 0.3446 0.8911 0.6276; 0.4160 0.8953 0.8721; 0.6396 0.1136 0.1432; 0.6023 0.1179 0.3918; 0.6434 0.1368 0.6415; 0.6016 0.1195 0.8914; 0.5843 0.3601 0.1307; 0.6498 0.3654 0.3860; 0.5954 0.3855 0.6417; 0.6698 0.3585 0.8786; 0.6345 0.6142 0.1542; 0.6085 0.6182 0.4049; 0.6603 0.6395 0.6574; 0.6078 0.6183 0.9043; 0.5849 0.8600 0.1351; 0.6602 0.8613 0.3862; 0.6028 0.8865 0.6417; 0.6798 0.8686 0.8873; 0.8815 0.1435 0.1544; 0.8517 0.1200 0.4037; 0.8958 0.1280 0.6481; 0.8507 0.1246 0.8934; 0.8297 0.3976 0.1190; 0.8978 0.3752 0.3796; 0.8429 0.3823 0.6280; 0.9177 0.3989 0.8713; 0.8871 0.6363 0.1530; 0.8556 0.6226 0.4003; 0.9071 0.6189 0.6422; 0.8624 0.6568 0.8958; 0.8360 0.8864 0.1251; 0.9077 0.8753 0.3943; 0.8574 0.8758 0.6644"}}, "notes_on_the_results": {"doubts": ["In LDA the band with the layers changing roles settled on another way than in r²SCAN+rVV10, so its top (43.8 meV per formula unit) isn't counted as this route's barrier.", "In r²SCAN+rVV10 and PBEsol the band with the layers changing roles turns sharply at its highest image, which thus wasn't climbing when the band ended. So that barrier is only that image's height, and may be no saddle's."]}, "run_times": ["tighter r²SCAN+rVV10 relaxations of the phases in our DFT code, 13 runs (95 atoms): 57 to 279 s each on 8 vCPUs (AMD EPYC, Intel Xeon).", "one route's r²SCAN+rVV10 relaxations and elastic bands in our DFT code, with starts and steps from PET-MAD, 4 runs (95 atoms): 1,077 to 1,915 s each on 8 vCPUs (AMD EPYC, Intel Xeon).", "a search for paths with PET-MAD, and its r²SCAN+rVV10 saddles in our DFT code, 2 runs (95 atoms): 2,268 to 3,209 s each on 16 vCPUs (Intel Xeon).", "r²SCAN+rVV10 single points in our DFT code, with a search for lower electronic states and Bader charges (95 atoms): 2,836 s on 8 vCPUs (Intel Xeon).", "the phases, bands and saddle relaxed again in r²SCAN, in our DFT code, with steps from PET-MAD (95 atoms): 3,833 s on 8 vCPUs (Intel Xeon).", "tighter r²SCAN relaxations of the phases in our DFT code (95 atoms): 408 s on 8 vCPUs (Intel Xeon).", "r²SCAN single points in our DFT code, with a search for lower electronic states (95 atoms): 993 s on 8 vCPUs (Intel Xeon).", "the phases, bands and saddle relaxed again in PBEsol, in our DFT code, with steps from PET-MAD (95 atoms): 1,931 s on 8 vCPUs (Intel Xeon).", "tighter PBEsol relaxations of the phases in our DFT code (95 atoms): 360 s on 8 vCPUs (AMD EPYC).", "PBEsol single points in our DFT code, with a search for lower electronic states (95 atoms): 958 s on 8 vCPUs (Intel Xeon).", "the phases, bands and saddle relaxed again in LDA, in our DFT code, with steps from PET-MAD (95 atoms): 3,614 s on 8 vCPUs (Intel Xeon).", "tighter LDA relaxations of the phases in our DFT code (95 atoms): 420 s on 8 vCPUs (Intel Xeon).", "LDA single points in our DFT code, with a search for lower electronic states (95 atoms): 775 s on 8 vCPUs (Intel Xeon).", "HSE06 single points in our DFT code, with a search for lower electronic states (95 atoms): 3,902 s on 16 vCPUs (Intel Xeon).", "r²SCAN+rVV10 single points in our DFT code, with a search for lower electronic states and Berry phases (95 atoms): 6,327 s on 8 vCPUs (Intel Xeon).", "r²SCAN single points in our DFT code, with a search for lower electronic states and Berry phases (95 atoms): 5,870 s on 8 vCPUs (Intel Xeon).", "PBEsol single points in our DFT code, with a search for lower electronic states and Berry phases (95 atoms): 1,186 s on 8 vCPUs (AMD EPYC).", "LDA single points in our DFT code, with a search for lower electronic states and Berry phases (95 atoms): 2,769 s on 8 vCPUs (Intel Xeon).", "r²SCAN+rVV10 single points in our DFT code, with a search for lower electronic states, 3 runs (95 atoms): 134 to 263 s each on 8 vCPUs (AMD EPYC).", "HSE06 single points in our DFT code, with a search for lower electronic states (95 atoms): 89 s on one H100."]}